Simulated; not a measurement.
{"material": "amorphous Si₅₆Ca₄₄ oxynitride with 31% N", "family": "silicate glasses and oxynitrides", "design": {"base": "Si", "second": "Ca", "second_percent": 44, "third": null, "third_percent": 0, "fourth": null, "fourth_percent": 0, "nitrogen": 31}, "nominal_atomic_percent": {"Ca": 18.72, "N": 17.81, "O": 39.65, "Si": 23.82}, "method": "One cell of this glass, which learned potentials quenched from the melt and DFT then relaxed. One cell's values scatter about the glass's. Springs kept the hot anions from pairing. So fast a quench leaves more disorder than a real glass has, and the composition may really crystallise or unmix. VASP then calculated the cells in r²SCAN+rVV10 at one k-point, without spin. A learned potential proposes how the ions follow a strain or a field, and directions in which it slides are pinned. That can leave one cell's modulus a fifth too high. The moduli are Voigt's averages, an upper bound. Neighbours are counted within 1.32 times the cation's usual distance to its three nearest anions, and their means are over the cations. The mean bond length averages each kind of bond's median. The formation energy is from the elements' crystals and molecules, with no correction. The electrons' responses are plain r²SCAN's. The spectrum is of independent electrons on a finer mesh, with the empty bands raised by HSE06's shift. Tauc's line is fitted where α is 30,000 to 200,000 per cm, and no gap is given where it ends well below the cells' lowest transitions. The index is at 633 nm, from ε∞ in a finite field, with that spectrum's dispersion.", "check_against_measurements": {"summary": "Against measurements on dense films and bulk glasses of oxides and oxynitrides, this method's mean error, and its root-mean-square error in a change, were: density 1% low and 5% (45 cases); Young's modulus 18% low and 21% (29 cases); index 1% high and 3% (34 cases); dielectric constant κ 3% low and 37% (76 cases); Tauc gap 13% low and 23% (31 cases, and 1 with no value). Over amorphous materials of all sorts, they were 1% high and 2% for 50 bond lengths, and 1% high and 13% for 53 coordination numbers. No formation energy or thermal conductivity was compared.", "properties": {"density": {"bar": "met", "least_change_taken_as_resolved": "12%"}, "Young's modulus": {"bar": "missed, with an error in a change of 21% (23% among films), against a bar of 11% and 64% for predicting no change", "least_change_taken_as_resolved": "26%"}, "refractive index": {"bar": "missed, with an error in a change of 4.1% among films, against a bar of 3.5% and 19% for predicting no change", "least_change_taken_as_resolved": "7%"}, "dielectric constant κ": {"bar": "missed, with an error in a change of 37% (45% among films), against a bar of 15% and 90% for predicting no change", "least_change_taken_as_resolved": "45%"}, "Tauc gap": {"bar": "missed, with an error in a change of 23%, against a bar of 9% and 39% for predicting no change", "least_change_taken_as_resolved": "26%"}, "mean bond length": {"bar": "missed, with an error in a change of 2.7% among films, against a bar of 2% and 22% for predicting no change", "least_change_taken_as_resolved": "4%"}, "mean coordination number": {"bar": "missed, with an error in a change of 13% (15% among films), against a bar of 10% and 69% for predicting no change", "least_change_taken_as_resolved": "17%"}}}, "atoms_in_the_cell": {"Ca": 19, "N": 18, "O": 40, "Si": 24}, "density_g_per_cm3": 3.008, "youngs_modulus_gpa": 105.669, "mean_coordination": 4.953, "mean_bond_length_angstrom": 2.081, "formation_energy_ev_per_atom": -2.588, "static_dielectric_constant": 10.865, "refractive_index": 1.802, "tauc_gap_ev": 5.287, "bulk_modulus_gpa": 80.453, "shear_modulus_gpa": 41.242, "electronic_dielectric_constant": 3.169, "hse06_gap_between_levels_at_gamma_ev": 3.865, "failures": [], "structure_from_the_learned_potential": {"cubic_cell_side_angstrom": 10.894, "positions_angstrom": {"Ca": [[5.688, 3.985, 8.894], [10.749, 8.618, 1.302], [2.951, 5.812, 10.321], [9.615, 7.415, 5.831], [1.504, 3.4, 8.304], [3.907, 10.476, 4.478], [0.067, 1.067, 9.948], [8.854, 8.933, 9.077], [7.67, 7.788, 2.966], [6.008, 6.782, 0.243], [2.895, 3.168, 2.786], [2.415, 7.669, 6.461], [5.247, 9.107, 8.608], [4.563, 6.501, 3.842], [8.708, 4.599, 0.439], [9.226, 1.657, 1.683], [9.998, 2.993, 4.948], [5.693, 1.688, 6.54], [6.375, 1.392, 3.199]], "N": [[5.315, 3.538, 2.391], [10.526, 5.57, 1.522], [1.552, 1.543, 3.828], [3.054, 5.422, 5.482], [9.809, 2.258, 7.862], [9.641, 6.839, 8.239], [2.066, 0.274, 6.404], [10.464, 10.669, 2.712], [0.676, 5.107, 9.745], [8.061, 4.465, 8.892], [3.635, 7.746, 2.023], [7.467, 6.114, 6.63], [7.033, 8.837, 6.938], [1.396, 3.136, 6.03], [0.957, 7.452, 3.134], [4.794, 6.988, 6.966], [10.367, 0.512, 5.519], [7.883, 3.311, 6.253]], "O": [[1.992, 8.352, 0.078], [6.29, 7.618, 4.669], [2.495, 9.621, 8.565], [2.114, 4.407, 1.059], [8.638, 9.037, 0.479], [6.973, 5.801, 1.943], [10.659, 3.089, 0.438], [3.532, 4.797, 8.219], [8.763, 1.27, 10.392], [3.273, 8.276, 4.554], [5.425, 4.295, 6.576], [6.616, 4.819, 4.327], [6.369, 2.412, 0.001], [0.527, 8.814, 6.036], [8.02, 3.461, 2.36], [6.246, 8.746, 1.275], [0.749, 5.589, 6.941], [3.823, 1.888, 5.263], [4.922, 4.59, 10.823], [0.509, 4.955, 4.286], [4.307, 7.812, 10.219], [10.494, 10.566, 7.779], [7.398, 0.231, 1.688], [3.874, 2.12, 0.468], [0.078, 9.522, 9.987], [8.028, 0.315, 6.812], [3.825, 10.198, 0.328], [9.406, 6.603, 3.781], [1.805, 0.763, 1.273], [2.093, 1.343, 8.934], [4.258, 0.711, 2.548], [8.615, 1.376, 3.892], [6.131, 10.848, 5.086], [1.341, 7.437, 8.624], [6.746, 10.58, 10.094], [7.035, 2.036, 8.524], [7.207, 7.021, 9.289], [4.433, 0.301, 7.861], [8.511, 9.657, 4.629], [2.133, 9.855, 2.988]], "Si": [[7.257, 9.859, 0.733], [0.581, 4.534, 0.528], [9.513, 0.054, 4.096], [7.228, 1.3, 10.015], [6.314, 7.42, 6.293], [3.591, 8.569, 0.584], [1.51, 4.759, 5.629], [4.137, 5.403, 6.814], [8.353, 3.117, 7.89], [1.189, 0.296, 2.792], [0.549, 10.36, 6.362], [9.56, 0.836, 7.029], [2.19, 1.787, 5.383], [10.831, 6.134, 3.1], [2.409, 8.211, 3.154], [0.248, 6.152, 8.508], [1.421, 8.813, 9.512], [2.829, 0.28, 7.99], [7.343, 10.049, 5.821], [6.953, 4.637, 5.912], [6.762, 4.393, 2.737], [3.48, 0.661, 1.154], [8.117, 6.075, 8.307], [5.1, 3.196, 0.761]]}}, "structure_relaxed_by_dft": {"cubic_cell_side_angstrom": 10.871, "positions_angstrom": {"Ca": [[5.657, 3.955, 8.869], [10.719, 8.576, 1.301], [2.937, 5.794, 10.3], [9.574, 7.426, 5.815], [1.442, 3.387, 8.284], [3.916, 10.449, 4.453], [0.088, 1.042, 9.955], [8.819, 8.93, 9.073], [7.659, 7.791, 2.943], [5.999, 6.752, 0.227], [2.917, 3.174, 2.811], [2.404, 7.647, 6.45], [5.25, 9.073, 8.601], [4.56, 6.497, 3.852], [8.695, 4.591, 0.437], [9.2, 1.654, 1.682], [9.978, 2.968, 4.919], [5.693, 1.679, 6.523], [6.365, 1.414, 3.198]], "N": [[5.307, 3.549, 2.379], [10.501, 5.57, 1.519], [1.556, 1.535, 3.808], [3.039, 5.41, 5.467], [9.803, 2.268, 7.861], [9.619, 6.845, 8.232], [2.08, 0.261, 6.38], [10.443, 10.631, 2.699], [0.659, 5.09, 9.735], [8.032, 4.47, 8.879], [3.633, 7.709, 2.029], [7.462, 6.109, 6.614], [7.032, 8.822, 6.929], [1.389, 3.115, 6.014], [0.953, 7.432, 3.149], [4.785, 6.977, 6.935], [10.352, 0.508, 5.509], [7.875, 3.303, 6.237]], "O": [[1.993, 8.347, 0.098], [6.289, 7.624, 4.652], [2.484, 9.601, 8.546], [2.116, 4.391, 1.063], [8.595, 8.996, 0.511], [6.975, 5.801, 1.934], [10.631, 3.08, 0.456], [3.515, 4.786, 8.199], [8.756, 1.244, 10.367], [3.265, 8.266, 4.557], [5.419, 4.291, 6.566], [6.591, 4.821, 4.318], [6.361, 2.408, 10.865], [0.518, 8.787, 6.036], [8.006, 3.454, 2.363], [6.183, 8.731, 1.261], [0.735, 5.56, 6.936], [3.826, 1.893, 5.244], [4.918, 4.593, 10.789], [0.493, 4.935, 4.279], [4.291, 7.779, 10.194], [10.493, 10.558, 7.778], [7.361, 0.237, 1.681], [3.866, 2.127, 0.445], [0.062, 9.477, 9.972], [8.023, 0.319, 6.8], [3.833, 10.178, 0.321], [9.37, 6.598, 3.775], [1.795, 0.755, 1.244], [2.103, 1.35, 8.904], [4.243, 0.741, 2.538], [8.595, 1.363, 3.882], [6.123, 10.83, 5.067], [1.359, 7.403, 8.619], [6.731, 10.549, 10.066], [7.029, 2.033, 8.503], [7.179, 7.046, 9.256], [4.443, 0.293, 7.846], [8.496, 9.629, 4.617], [2.143, 9.83, 2.96]], "Si": [[7.213, 9.835, 0.734], [0.578, 4.526, 0.538], [9.501, 0.042, 4.086], [7.219, 1.293, 9.988], [6.311, 7.412, 6.278], [3.602, 8.546, 0.595], [1.5, 4.74, 5.62], [4.126, 5.392, 6.793], [8.342, 3.122, 7.878], [1.188, 0.289, 2.771], [0.558, 10.336, 6.351], [9.554, 0.846, 7.024], [2.189, 1.774, 5.366], [10.8, 6.12, 3.104], [2.404, 8.188, 3.149], [0.241, 6.138, 8.496], [1.421, 8.785, 9.501], [2.835, 0.275, 7.964], [7.333, 10.031, 5.81], [6.95, 4.633, 5.9], [6.751, 4.399, 2.732], [3.471, 0.67, 1.134], [8.095, 6.079, 8.293], [5.09, 3.198, 0.752]]}}, "run_times": ["melt and quench on the learned potential PET-MAD-S 1.6, 6 runs (101 atoms): 4,031 to 4,603 s each on 4 vCPUs (AMD EPYC, Intel Xeon).", "r²SCAN+rVV10 relaxation in VASP, 6 runs (101 atoms): 297 to 1,548 s each on 16 vCPUs (AMD EPYC, Intel Xeon).", "r²SCAN response to a field in VASP, 4 runs (101 atoms): 944 to 1,848 s each on 16 vCPUs (AMD EPYC).", "r²SCAN+rVV10 force constants in VASP, 4 runs (101 atoms): 580 to 1,406 s each on 16 vCPUs (AMD EPYC).", "r²SCAN+rVV10 elastic constants in VASP, 6 runs (101 atoms): 649 to 1,428 s each on 16 vCPUs (AMD EPYC, Intel Xeon).", "HSE06 levels in VASP, 4 runs (101 atoms): 166 to 216 s each on 16 vCPUs (AMD EPYC, Intel Xeon).", "r²SCAN optical spectrum in VASP, 4 runs (101 atoms): 474 to 702 s each on 16 vCPUs (AMD EPYC, Intel Xeon)."]}